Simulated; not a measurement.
{"formula": "Mg2Ir2Al", "space_group": "P4/mbm", "property": "orbital make-up of the electronic states", "method": {"name": "r²SCAN, with Löwdin's projections of the states", "program": "our DFT code", "known_error": "In our tests on 61 crystals, our DFT code and VASP agreed within 0.05 eV on a centre and 1 point on a share nine times in ten, but another choice of orbitals often changes a share by 10 to 60% of itself, and typically moves a centre by 0.1 eV, or by 0.3 for an early metal's d and 0.7 for a metal's p."}, "notes": ["Our DFT code projects the states on free atoms' orbitals, made orthogonal by Löwdin's method, and our own script averages over energy, so counts and shares are approximate.", "A shell's centre is the mean energy of the middle 80% of its filled states, over all its element's atoms, and its marks are the means around their 10% and 90% points. Its count includes its share of the bonds, so a formally empty shell has one too.", "Energies are from the Fermi level, and states are counted down to −12 eV, or −17 for Al 3p. A shell may have gaps between its marks, so its centre is a mean and needn't be a level. Weight in a distant band can pull a mark far out, and the centre too.", "Densities of states are of both spins, and are converged to about 5%, except beside narrow peaks and in dips. Those at the Fermi level are averaged over about 0.1 eV, so beside a steep edge they take in its tail.", "The rest of the states lies in shells that aren't named, such as most elements' outer s, or in no orbital, as between the atoms. Most metals' empty p shells aren't projected on, so their neighbours' counts and shares take in part of that weight.", "These states are calculated without spin–orbit coupling, which would split Ir 5d."], "structure": {"cell": {"a": 6.306, "c": 4.207}, "sites": [["Mg", "4g", 0.1658, 0.6658, 0], ["Ir", "4h", 0.3604, 0.8604, 0.5], ["Al", "2b", 0, 0, 0.5]], "relaxed_in": "r²SCAN", "starting_structure": "a calculated one from the Alexandria database"}, "values": {"filled_shells": {"Ir 5d": {"electrons_per_atom": 8.4, "centre_eV": -3.05, "lower_mark_eV": -4.9, "upper_mark_eV": -1.2}, "Al 3p": {"electrons_per_atom": 2.5, "centre_eV": -3.85, "lower_mark_eV": -6.5, "upper_mark_eV": -1.7}}, "states_at_the_fermi_level_per_eV_per_atom": 0.15, "mean_states_per_eV_per_atom_in_ranges_from_the_fermi_level": {"−1.5 to 0 eV": 0.47, "−0.3 to 0 eV": 0.12, "0 to 0.3 eV": 0.2, "0 to 1.5 eV": 0.37}, "shares_at_the_fermi_level_percent": {"Ir 5d": 45, "Al 3p": 19, "the rest": 36}, "states_at_the_fermi_level_per_eV_per_atom_of_its_element": {"Ir 5d": 0.17, "Al 3p": 0.15}}, "ground_state": {"method": "r²SCAN", "program": "our DFT code", "energy_above_hull_meV_per_atom": 84, "magnetic_order": "none"}, "notes_on_the_results": {"notes": ["Within 1.5 eV of the Fermi level the density of states, per eV and atom and averaged over about 0.1 eV, is highest (0.95) at −1.00 eV. Within 1.5 eV of the Fermi level it is lowest (0.11) at −0.30 eV."]}, "run_times": {"this_property": ["Our DFT code, r²SCAN single point with density of states (10 atoms, 324 k-points, 1,936-point k-mesh for the density of states): 26 s on 16 vCPUs (Intel Xeon)."]}}